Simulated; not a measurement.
{"formula": "Y6Sb2As3Te", "space_group": "C2/m", "property": "electric field gradients and quadrupole couplings", "method": {"name": "r²SCAN+rVV10", "program": "dft", "known_error": "In our tests on 74 crystals, 83 quadrupole couplings of various elements lay typically 10% from the measured ones, and within 25% four times in five, though small ones can be far off."}, "notes": ["The gradients are for atoms at rest. Vzz is the tensor's principal value of largest size. A coupling is the size of eQVzz/h, for the isotope's tabulated quadrupole moment Q (Stone, IAEA, INDC(NDS)-0833, 2021). A site's number counts its element's sites in the structure's order.", "Spin–orbit coupling is left out, which can move the gradients at and beside Sb and Te. In our tests it moved some heavy elements' by next to nothing, and Bi's in Bi₂Se₃ by over half."], "caution": "Some of these results are doubtful; see the notes after them.", "values": {"sites": {"Y1": {"Vzz_1e21_V_per_m2": 0.26, "asymmetry": 0.44}, "Y2": {"Vzz_1e21_V_per_m2": 2.59, "asymmetry": 0.05}, "Y3": {"Vzz_1e21_V_per_m2": -2.67, "asymmetry": 0.14}, "Sb": {"Vzz_1e21_V_per_m2": -0.74, "asymmetry": 0.83, "isotope": "121Sb", "quadrupole_coupling_size_MHz": 9.66, "highest_NQR_line_MHz": 2.63}, "As1": {"Vzz_1e21_V_per_m2": 1.19, "asymmetry": 0.12, "Vzz_axis": "at 77° to its shortest bond (to Y)", "isotope": "75As", "quadrupole_coupling_size_MHz": 8.92, "highest_NQR_line_MHz": 4.47}, "As2": {"Vzz_1e21_V_per_m2": 0.58, "asymmetry": 0.72, "Vzz_axis": "along b", "isotope": "75As", "quadrupole_coupling_size_MHz": 4.34, "highest_NQR_line_MHz": 2.35}, "Te": {"Vzz_1e21_V_per_m2": 2.91, "asymmetry": 0.9}}}, "structure": {"cell": {"a": 18.494, "b": 4.215, "c": 8.496, "beta": 103.83}, "sites": [["Y", "4i", 0.1635, 0, 0.0924], ["Y", "4i", 0.1731, 0, 0.5755], ["Y", "4i", 0.4961, 0, 0.7668], ["Sb", "4i", 0.3342, 0, 0.1683], ["As", "2a", 0, 0, 0], ["As", "4i", 0.3347, 0, 0.6663], ["Te", "2c", 0, 0, 0.5]], "relaxed_in": "r²SCAN+rVV10", "starting_structure": "a calculated one from the Alexandria database"}, "ground_state": {"method": "r²SCAN+rVV10", "program": "dft", "energy_above_hull_meV_per_atom": 9, "magnetic_order": "none"}, "notes_on_the_results": {"notes": ["At As1, a coarser mesh of k-points changes the gradient by 6%.", "At As2, a coarser mesh of k-points changes the gradient by 6%.", "By Löwdin's projections, As1's p orbital along the axis of Vzz holds 1.36 electrons, and the two across it 1.37 each on average; As2's p orbital along the axis of Vzz holds 1.36 electrons, and the two across it 1.37 each on average. These counts move charge from anions to cations, so they compare only between sites with like neighbours, and to about 0.03 electron. In our tests an imbalance of under 0.2 electron followed the gradient poorly.", "At Y1, Y2, Y3, Sb and Te, a coarser mesh of k-points may change the gradient by up to a quarter, or by 0.04 × 10²¹ V/m² where it is small.", "Where the asymmetry is near 1, Vzz's sign and axis say little."]}, "run_times": {"this_property": ["r²SCAN+rVV10 single point with electric field gradients, 2 runs (12 atoms): 20 s (288 k-points) and 30 s (600 k-points) on 16 vCPUs (AMD EPYC).", "r²SCAN+rVV10 single point (12 atoms, 288 k-points): 29 s on 16 vCPUs (AMD EPYC).", "Together these used 21 vCPU-minutes."]}}